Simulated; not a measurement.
{"formula": "LiBaB9O15", "space_group": "R3c", "property": "spin–orbit splittings at the band edges", "method": {"name": "r²SCAN with spin–orbit coupling", "program": "dft", "known_error": "In our tests on 11 semiconductors with no atom heavier than tellurium, r²SCAN's split-off energies were typically 5% under the measured ones (in Carrier and Wei, arXiv:cond-mat/0403409), while its gaps are usually too narrow, and its spin splittings have had only one test against measurement (Sakano et al., arXiv:1205.3005)."}, "notes": ["The bands, and so the gap, were made self-consistent with spin–orbit coupling, with no atom moved.", "The remaining notes are on the crystal's structure and ground state.", "The gap in r²SCAN is typically 20 to 30% too narrow, by our tests."], "values": {"r²SCAN_gap_without_the_coupling_eV": 6.24, "r²SCAN_gap_with_the_coupling_eV": 6.24, "valence_top_at": "Γ", "conduction_bottom_at": "Γ", "valence_spin_splitting_meV": 0, "valence_spin_splitting_coefficient_α_eV_Å": "under 0.05", "conduction_spin_splitting_meV": 0, "conduction_spin_splitting_coefficient_α_eV_Å": "under 0.05"}, "structure": {"cell": {"a": 11.001, "c": 17.074}, "sites": [["Li", "6a", 0, 0, -0.0001], ["Ba", "6a", 0, 0, 0.2389], ["B", "18b", -0.0014, 0.43, 0.4831], ["B", "18b", 0.0656, 0.2684, 0.4222], ["B", "18b", 0.1296, 0.3984, 0.2111], ["O", "18b", 0.0168, 0.2682, 0.2053], ["O", "18b", 0.079, 0.3972, 0.4273], ["O", "18b", 0.1048, 0.5513, 0.0267], ["O", "18b", 0.1603, 0.4958, 0.1506], ["O", "18b", 0.2184, 0.4405, 0.2729]], "relaxed_in": "r²SCAN", "starting_structure": "a measured one from the Crystallography Open Database"}, "ground_state": {"method": "r²SCAN", "program": "dft", "energy_above_hull_meV_per_atom": 0, "magnetic_order": "none"}, "notes_on_the_results": {"notes": ["Without the coupling, neither edge is a threefold level that lies clear of the other bands, so no split-off energy is given.", "Spins at the valence edge: the band's two branches lie within 1 meV of each other. Near Γ they have no splitting that is linear in k, or one with a coefficient under 0.05 eV Å.", "Spins at the conduction edge: the band's two branches lie within 1 meV of each other. Near Γ they have no splitting that is linear in k, or one with a coefficient under 0.05 eV Å."]}, "run_times": {"this_property": ["r²SCAN+SOC single point with band energies (52 atoms, 3×3×3 k-mesh, with a search for the band edges over many further k-points): 1.9 min on 16 vCPUs (AMD EPYC)."]}}